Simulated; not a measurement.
{"formula": "MgInRhO4", "space_group": "P4_122", "property": "refractive index and optical absorption", "method": {"name": "r²SCAN by independent particles, moved to HSE06's gap, without excitons, local fields, phonons or spin–orbit coupling", "program": "dft"}, "notes": ["If this gap lies between the filled and the empty d levels of Rh, excitations within that shell can absorb light far below it.", "The onsets share the error of HSE06's gap. In our tests on 13 compounds of Ru, Rh or Os without moments, to which it gave under 2.3 eV, HSE06's gap was always wider than the measured one, by 0.35 eV on average.", "The remaining notes are on the crystal's structure and ground state.", "The gap of an oxide of Zn, Cd, In or tetravalent Sn in r²SCAN is often half the real one."], "caution": "Some of these results are doubtful; see the notes after them.", "values": {"refractive_index_at_long_wavelengths": 2.16, "electronic_permittivity": 4.67, "refractive_index_at_589_nm": 2.25, "refractive_index_at_589_nm_by_polarisation": {"across c": 2.25, "along c": 2.26}, "birefringence_at_long_wavelengths": 0.01, "birefringence_at_589_nm": 0.016, "abbe_number": 16, "onset_of_direct_absorption_at_1_per_μm_eV": 3.33, "onset_above_band_gap_eV": 0.7, "onset_of_direct_absorption_at_10_per_μm_eV": 3.71, "direct_absorption_at_589_nm_per_μm": 0, "efficiency_of_an_ideal_solar_cell_0.5_μm_thick_by_direct_absorption_percent": 2.1}, "structure": {"cell": {"a": 6.128, "c": 8.687}, "sites": [["Mg", "4a", 0, 0.2445, 0], ["In", "4c", 0.2524, 0.2524, 0.375], ["Rh", "4b", 0.5, 0.2461, 0], ["O", "8d", 0.0214, 0.253, 0.7613], ["O", "8d", 0.2516, 0.4725, 0.9852]], "relaxed_in": "r²SCAN", "starting_structure": "a calculated one from the Open Quantum Materials Database"}, "ground_state": {"method": "r²SCAN", "program": "dft", "energy_above_hull_meV_per_atom": 9, "magnetic_order": "none"}, "notes_on_the_results": {"notes": ["The shift to HSE06's gap, of 1.48 eV, is probably set by d or f levels. It would then be false for the other transitions, and this spectrum far from the real one.", "Every transition is moved up by 1.48 eV, which makes the least direct gap 2.88 eV, as in HSE06. The band gap in HSE06 is 2.63 eV, and without phonons nothing is absorbed between the two.", "The transition across r²SCAN's least direct gap, at M, is forbidden or nearly so: its Kane energy 2|p|²/m is under 0.01 eV. The first transition at that point whose mean Kane energy is 1 eV or more lies 2.85 eV higher.", "Direct absorption that is under 1 per μm, but can still matter in a thick piece, begins at the least direct gap of 2.88 eV.", "Some polarisation reaches 1 per μm at 3.31 eV, and at 3.40 eV all of them do, a spread of 0.09 eV. By axis, it is first reached at 3.31 eV across c and 3.40 eV along c.", "Up to 10 eV, the mean ε₂, smoothed by 0.1 eV, has peaks of 3.7 at 4.1 eV and 7.6 at 6.8 eV.", "Sunlight (AM1.5G) offers 4.7 mA/cm² above the band gap of 2.63 eV, of which a film 500 nm thick on a mirror, with no reflection at its front, absorbs 1.0 by direct transitions. With only the radiative loss of a perfect absorber with that gap, a film's efficiency would be 2.1%. That is as uncertain as the absorption near the edge.", "The shift exceeds the gap that it corrects, so the strength of the absorption near the edge is uncertain."], "on_the_method": {"known_error": "In our test on pyrite, in which so large a shift was set by d levels, this method put the edge of absorption over 1 eV too high."}}, "run_times": {"this_property": ["HSE06 single point with band energies (28 atoms, 75 k-points, bands at 6 k-points): 68 s on 16 vCPUs (AMD EPYC).", "r²SCAN single point with independent-particle optics (28 atoms, 64 k-points, 223 bands, k·p interpolation between the k-points): 1.9 min on 4 vCPUs (AMD EPYC).", "r²SCAN single point with independent-particle optics (28 atoms, 64 k-points, 1 k-point for the optics, 55 empty bands): 30 s on 4 vCPUs (AMD EPYC).", "Together these used 28 vCPU-minutes."]}}